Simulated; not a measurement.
{"material": "amorphous Si₆₆Al₃₄ oxynitride with 65% N", "family": "silicate glasses and oxynitrides", "design": {"base": "Si", "second": "Al", "second_percent": 34, "third": null, "third_percent": 0, "fourth": null, "fourth_percent": 0, "nitrogen": 65}, "nominal_atomic_percent": {"Al": 14.28, "N": 37.7, "O": 20.3, "Si": 27.72}, "method": "One cell of this glass, which learned potentials quenched from the melt and DFT then relaxed. One cell's values scatter about the glass's. Springs kept the hot anions from pairing. So fast a quench leaves more disorder than a real glass has, and the composition may really crystallise or unmix. VASP then calculated the cells in r²SCAN+rVV10 at one k-point, without spin. A cell counts as relaxed if no force is over 0.15 eV/Å. A learned potential proposes how the ions follow a strain or a field, and directions in which it slides are pinned. That can leave one cell's modulus a fifth too high. The moduli are Voigt's averages, an upper bound. Neighbours are counted within 1.32 times the cation's usual distance to its three nearest anions, and their means are over the cations. The mean bond length averages each kind of bond's median. The formation energy is from the elements' crystals and molecules, whose runs had their own cutoff and k-meshes, with no correction. The electrons' responses are plain r²SCAN's. The spectrum is of independent electrons on a finer mesh, with the empty bands raised by HSE06's shift. Tauc's line is fitted where α is 30,000 to 200,000 per cm, and no gap is given where it ends well below the cells' lowest transitions. The index is at 633 nm, from ε∞ in a finite field, with that spectrum's dispersion.", "check_against_measurements": {"summary": "Against measurements on dense films and bulk glasses of oxides and oxynitrides, this method's mean error, and its root-mean-square error in a change, were: density 1% low and 5% (45 cases); Young's modulus 18% low and 21% (29 cases); index 1% high and 3% (34 cases); dielectric constant κ 3% low and 37% (76 cases); Tauc gap 13% low and 23% (31 cases, and 1 with no value). Over amorphous materials of all sorts, they were 1% high and 2% for 50 bond lengths, and 1% high and 13% for 53 coordination numbers. No formation energy or thermal conductivity was compared.", "properties": {"density": {"bar": "met", "least_change_taken_as_resolved": "12%"}, "Young's modulus": {"bar": "missed, with an error in a change of 21% (23% among films), against a bar of 11% and 64% for predicting no change", "least_change_taken_as_resolved": "26%"}, "refractive index": {"bar": "missed, with an error in a change of 4.1% among films, against a bar of 3.5% and 19% for predicting no change", "least_change_taken_as_resolved": "7%"}, "dielectric constant κ": {"bar": "missed, with an error in a change of 37% (45% among films), against a bar of 15% and 90% for predicting no change", "least_change_taken_as_resolved": "57%"}, "Tauc gap": {"bar": "missed, with an error in a change of 23%, against a bar of 9% and 39% for predicting no change", "least_change_taken_as_resolved": "26%"}, "mean bond length": {"bar": "missed, with an error in a change of 2.7% among films, against a bar of 2% and 22% for predicting no change", "least_change_taken_as_resolved": "4%"}, "mean coordination number": {"bar": "missed, with an error in a change of 13% (15% among films), against a bar of 10% and 69% for predicting no change", "least_change_taken_as_resolved": "17%"}}}, "atoms_in_the_cell": {"Al": 14, "N": 38, "O": 20, "Si": 28}, "density_g_per_cm3": 2.988, "mean_coordination": 4.0, "mean_bond_length_angstrom": 1.76, "formation_energy_ev_per_atom": -1.742, "static_dielectric_constant": 8.384, "refractive_index": 1.904, "tauc_gap_ev": 4.503, "electronic_dielectric_constant": 3.536, "hse06_gap_between_levels_at_gamma_ev": 3.774, "failures": ["It gave no elastic constants. They came out unstable, which this method's noise can cause."], "structure_from_the_learned_potential": {"cubic_cell_side_angstrom": 10.396, "positions_angstrom": {"Al": [[10.129, 1.293, 0.199], [8.145, 0.127, 8.274], [2.809, 7.607, 8.091], [6.724, 2.96, 2.074], [7.997, 6.886, 9.372], [3.385, 5.422, 3.112], [10.074, 4.514, 0.038], [6.548, 5.498, 0.665], [6.613, 5.48, 3.901], [9.931, 3.53, 4.022], [1.701, 5.672, 5.862], [7.976, 2.956, 6.592], [7.517, 0.492, 5.686], [0.777, 6.133, 2.585]], "N": [[7.741, 6.533, 5.25], [5.009, 6.659, 0.776], [2.405, 0.92, 4.228], [3.955, 2.975, 5.381], [2.606, 10.145, 9.485], [1.029, 8.288, 8.106], [6.699, 3.664, 0.421], [10.159, 0.344, 8.85], [1.996, 6.238, 4.077], [9.954, 7.596, 2.149], [7.331, 1.222, 9.463], [7.073, 9.533, 6.919], [2.927, 3.572, 2.93], [7.553, 3.777, 8.11], [6.14, 3.627, 3.658], [6.535, 1.162, 1.727], [4.78, 3.701, 8.273], [5.512, 8.13, 5.505], [1.445, 1.894, 0.9], [5.418, 9.603, 10.208], [0.889, 9.628, 0.645], [3.365, 4.156, 0.328], [7.502, 7.912, 0.467], [4.71, 7.893, 7.905], [7.408, 5.864, 2.341], [5.083, 0.779, 3.967], [2.982, 7.051, 6.236], [5.903, 8.836, 2.549], [4.573, 1.527, 10.01], [0.035, 6.235, 6.289], [7.75, 0.167, 3.934], [3.541, 8.717, 3.805], [8.912, 5.834, 0.149], [2.411, 4.46, 6.947], [8.585, 7.558, 7.86], [8.693, 1.281, 6.834], [0.043, 10.267, 3.386], [5.311, 5.299, 6.543]], "O": [[6.486, 5.913, 9.117], [9.092, 2.391, 3.004], [0.287, 2.786, 7.506], [9.366, 8.688, 5.935], [2.803, 6.576, 9.448], [0.819, 4.627, 9.179], [4.915, 6.318, 3.708], [3.371, 0.092, 1.842], [4.63, 0.09, 7.58], [2.565, 6.225, 1.699], [1.328, 8.8, 5.067], [8.841, 4.0, 5.426], [9.27, 2.86, 10.234], [9.915, 5.291, 3.752], [9.116, 0.188, 1.432], [6.565, 2.07, 5.786], [0.764, 0.542, 6.196], [2.511, 2.548, 8.749], [0.72, 4.442, 1.554], [1.04, 3.131, 4.754]], "Si": [[10.261, 9.253, 1.95], [6.126, 4.731, 8.063], [9.034, 0.762, 3.027], [2.547, 2.657, 4.347], [3.607, 0.035, 3.46], [1.007, 9.529, 9.253], [4.231, 0.038, 9.195], [1.078, 10.357, 4.734], [4.704, 6.9, 6.498], [2.241, 0.365, 0.726], [2.485, 7.768, 4.731], [10.3, 1.251, 7.324], [10.133, 7.714, 7.124], [3.892, 3.006, 9.529], [5.408, 2.419, 4.625], [9.209, 5.69, 5.254], [8.491, 6.861, 1.485], [6.069, 0.808, 0.151], [5.395, 9.153, 7.014], [7.888, 7.978, 6.307], [2.135, 3.44, 1.399], [5.093, 8.008, 3.806], [6.339, 0.069, 2.984], [1.505, 3.669, 8.125], [5.851, 8.219, 0.813], [3.499, 5.963, 0.335], [4.029, 4.029, 6.751], [7.652, 2.919, 9.621]]}}, "structure_relaxed_by_dft": {"cubic_cell_side_angstrom": 10.387, "positions_angstrom": {"Al": [[10.118, 1.293, 0.2], [8.143, 0.12, 8.26], [2.805, 7.598, 8.085], [6.736, 2.96, 2.072], [7.999, 6.887, 9.365], [3.379, 5.415, 3.118], [10.078, 4.509, 0.042], [6.521, 5.494, 0.659], [6.616, 5.469, 3.888], [9.916, 3.535, 4.0], [1.694, 5.671, 5.862], [7.977, 2.956, 6.584], [7.494, 0.498, 5.676], [0.778, 6.13, 2.58]], "N": [[7.727, 6.526, 5.235], [4.996, 6.657, 0.782], [2.404, 0.912, 4.237], [3.95, 2.968, 5.382], [2.602, 10.135, 9.48], [1.028, 8.283, 8.091], [6.691, 3.665, 0.416], [10.141, 0.34, 8.846], [1.987, 6.229, 4.077], [9.948, 7.588, 2.158], [7.33, 1.223, 9.448], [7.064, 9.535, 6.916], [2.924, 3.569, 2.94], [7.556, 3.783, 8.105], [6.14, 3.623, 3.65], [6.539, 1.163, 1.721], [4.777, 3.713, 8.279], [5.519, 8.125, 5.503], [1.445, 1.884, 0.906], [5.409, 9.597, 10.195], [0.898, 9.601, 0.647], [3.36, 4.152, 0.338], [7.496, 7.906, 0.468], [4.7, 7.888, 7.899], [7.401, 5.856, 2.324], [5.083, 0.779, 3.968], [2.979, 7.047, 6.233], [5.894, 8.833, 2.543], [4.566, 1.524, 10.0], [0.03, 6.224, 6.289], [7.746, 0.162, 3.93], [3.546, 8.701, 3.81], [8.941, 5.849, 0.138], [2.41, 4.452, 6.934], [8.562, 7.57, 7.848], [8.694, 1.276, 6.81], [0.042, 10.273, 3.378], [5.309, 5.295, 6.539]], "O": [[6.484, 5.916, 9.117], [9.07, 2.399, 2.984], [0.282, 2.783, 7.504], [9.355, 8.682, 5.91], [2.798, 6.569, 9.441], [0.832, 4.613, 9.177], [4.908, 6.305, 3.712], [3.37, 0.081, 1.848], [4.601, 0.088, 7.555], [2.543, 6.221, 1.702], [1.322, 8.787, 5.055], [8.829, 3.996, 5.414], [9.268, 2.863, 10.231], [9.911, 5.296, 3.748], [9.113, 0.189, 1.419], [6.559, 2.079, 5.787], [0.781, 0.532, 6.21], [2.52, 2.543, 8.737], [0.712, 4.425, 1.565], [1.019, 3.103, 4.743]], "Si": [[10.256, 9.243, 1.951], [6.127, 4.733, 8.057], [9.017, 0.766, 3.015], [2.539, 2.648, 4.351], [3.607, 0.029, 3.468], [1.006, 9.514, 9.247], [4.223, 0.039, 9.18], [1.071, 10.348, 4.736], [4.701, 6.894, 6.49], [2.244, 0.358, 0.731], [2.481, 7.755, 4.725], [10.291, 1.246, 7.322], [10.119, 7.709, 7.114], [3.896, 3.007, 9.529], [5.401, 2.421, 4.617], [9.198, 5.688, 5.248], [8.491, 6.851, 1.479], [6.065, 0.813, 0.145], [5.391, 9.144, 7.01], [7.869, 7.976, 6.285], [2.131, 3.43, 1.409], [5.098, 7.998, 3.803], [6.334, 0.072, 2.979], [1.51, 3.661, 8.113], [5.844, 8.217, 0.812], [3.487, 5.959, 0.344], [4.029, 4.023, 6.752], [7.649, 2.922, 9.612]]}}, "run_times": ["melt and quench on the learned potential PET-MAD-S 1.6 (with VASP's single points, to correct its pressure), 6 runs (100 atoms): 3,078 to 6,286 s each on 4 vCPUs (AMD EPYC, Intel Xeon).", "r²SCAN+rVV10 relaxation in VASP, 6 runs (100 atoms): 209 to 609 s each on 16 vCPUs (AMD EPYC, Intel Xeon).", "r²SCAN response to a field in VASP, 4 runs (100 atoms): 680 to 1,064 s each on 16 vCPUs (AMD EPYC, Intel Xeon).", "r²SCAN+rVV10 force constants in VASP, 4 runs (100 atoms): 308 to 628 s each on 16 vCPUs (AMD EPYC, Intel Xeon).", "r²SCAN+rVV10 elastic constants in VASP, 5 runs (100 atoms): 467 to 769 s each on 16 vCPUs (AMD EPYC, Intel Xeon).", "HSE06 levels in VASP, 4 runs (100 atoms): 90 to 108 s each on 16 vCPUs (AMD EPYC).", "r²SCAN optical spectrum in VASP, 4 runs (100 atoms): 282 to 530 s each on 16 vCPUs (AMD EPYC, Intel Xeon).", "r²SCAN+rVV10 elastic constants in VASP, with no result: 771 s on 16 vCPUs (AMD EPYC)."]}